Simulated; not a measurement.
{"formula": "ZrPtGe", "space_group": "F-43m", "property": "lattice thermal conductivity", "of": {"temperature_K": 600}, "method": {"name": "the phonons' Boltzmann equation with three-phonon, four-phonon and isotope scattering, and wave-like tunnelling between branches, on forces from r²SCAN", "program": "The DFT code, phono3py 4.13 and FourPhonon 1.3, with our own scripts for the force constants", "known_error": "In our test of r²SCAN near 300 K on 44 crystals that are bonded in three dimensions, it lay typically 13% above single crystals' measured values and 50% above polycrystals', and one in ten was off by a factor of 2."}, "notes": ["The crystal is taken as perfectly ordered, and any mixing of its elements on one kind of site, as in a solid solution, would usually lower the conductivity, and greatly if their masses differ widely.", "The conductivity is a mean over directions, for the perfect lattice as it is at 0 K, whether or not that survives to this temperature.", "The force constants were fitted to the forces in 78 randomly displaced supercells, with Born charges found by perturbation theory with r²SCAN.", "The strongest bonds set the cubic forces' share, which says little of a loosely held atom.", "The carriers' medians are weighted by the heat that each mode carries, and that of the free path needn't be the product of the other two. These medians follow whichever modes still carry the heat, so more scattering can raise them.", "Branches are counted from the lowest at each wavevector.", "The phonons' mesh has 4,913 wavevectors, and a listed mode's share of the heat is that of all its equivalent wavevectors together. The modes nearest Γ also stand for the longer waves that the mesh misses, so their shares, and those of the lowest frequencies, depend on the mesh.", "Tunnelling between branches is in the conductivity, and is left out of the shares of the heat and of the medians.", "The grains' walls are taken to scatter every phonon.", "Wavevectors q are in the reciprocal axes of the conventional cell.", "The values leave out spin–orbit coupling.", "The remaining notes are on the crystal's structure and ground state.", "In an intermetallic compound, boride, carbide or silicide of a transition metal, the gap in r²SCAN can be too wide as well as too narrow.", "With spin–orbit coupling a gap in r²SCAN is usually too narrow, so it needn't be nearer the real one than the gap without."], "structure": {"cell": {"a": 6.17}, "sites": [["Zr", "4a", 0, 0, 0], ["Pt", "4c", 0.25, 0.25, 0.25], ["Ge", "4b", 0.5, 0.5, 0.5]], "relaxed_in": "r²SCAN", "starting_structure": "a calculated one from the Alexandria database"}, "values": {"conductivity_W_per_m_K": 6.9, "isotopically_pure_conductivity_W_per_m_K": 7.0, "conductivity_in_100_nm_grains_W_per_m_K": 4.5, "frequency_below_which_heat_is_carried_in_100_nm_grains_cm-1": {"50%": 77, "90%": 163}, "percent_of_heat_by_the_lowest_three_branches_in_100_nm_grains": 85, "lattice_thermal_diffusivity_mm2_per_s": 3.3, "isochoric_heat_capacity_MJ_per_m3_K": 2.09, "heat_carriers": {"median_free_path_nm": 29, "median_speed_km_per_s": 2.4, "median_lifetime_ps": 9.8, "percent_of_heat_capacity_that_carries_half_the_heat": 1.6}, "frequency_below_which_heat_is_carried_cm-1": {"50%": 62, "90%": 134}, "percent_of_heat_by_frequency_cm-1": {"0 to 20": 8, "20 to 40": 24, "40 to 60": 16, "60 to 80": 17, "80 to 100": 13, "100 to 120": 8, "120 to 140": 3, "140 to 160": 3, "160 to 180": 4, "over 180": 3}, "percent_of_heat_by_branch": {"1": 26, "2": 25, "3": 39, "4": 3, "5": 1, "6": 2, "7 to 9": 3}, "modes_that_carry_the_most_heat": [{"branch": 3, "at": "q = (1/17, 1/17, 1/17)", "equivalent_wavevectors": 8, "frequency_cm-1": 28, "speed_km_per_s": 5.0, "lifetime_ps": 86, "percent_of_heat": 6.6}, {"branch": 3, "at": "q = (2/17, 0, 0)", "equivalent_wavevectors": 6, "frequency_cm-1": 30, "speed_km_per_s": 4.6, "lifetime_ps": 85, "percent_of_heat": 3.9}, {"branch": 3, "at": "q = (3/17, 1/17, 1/17)", "equivalent_wavevectors": 24, "frequency_cm-1": 50, "speed_km_per_s": 4.6, "lifetime_ps": 22, "percent_of_heat": 3.0}, {"branch": 1, "at": "q = (3/17, 1/17, 1/17)", "equivalent_wavevectors": 24, "frequency_cm-1": 26, "speed_km_per_s": 2.6, "lifetime_ps": 60, "percent_of_heat": 2.5}, {"branch": 3, "at": "q = (2/17, 2/17, 0)", "equivalent_wavevectors": 12, "frequency_cm-1": 44, "speed_km_per_s": 4.7, "lifetime_ps": 27, "percent_of_heat": 2.1}, {"branch": 1, "at": "q = (1/17, 1/17, 1/17)", "equivalent_wavevectors": 8, "frequency_cm-1": 13, "speed_km_per_s": 2.4, "lifetime_ps": 120, "percent_of_heat": 2.0}, {"branch": 2, "at": "q = (1/17, 1/17, 1/17)", "equivalent_wavevectors": 8, "frequency_cm-1": 13, "speed_km_per_s": 2.4, "lifetime_ps": 120, "percent_of_heat": 2.0}, {"branch": 2, "at": "q = (3/17, 1/17, 1/17)", "equivalent_wavevectors": 24, "frequency_cm-1": 28, "speed_km_per_s": 2.6, "lifetime_ps": 44, "percent_of_heat": 1.9}], "heat_capacity_weighted_anharmonic_linewidth_percent_of_frequency": 1.0, "cubic_forces_at_classical_thermal_displacements_percent_of_harmonic": 18, "four_phonon_percent_of_heat_carrying_phonons_scattering": 7, "tunnelling_percent_of_conductivity": 1}, "ground_state": {"method": "r²SCAN", "program": "dft", "energy_above_hull_meV_per_atom": 0, "magnetic_order": "none"}, "notes_on_the_results": {"notes": ["The conductivity would be 8% higher without four-phonon scattering, and 3% lower in the relaxation-time approximation.", "Our own correction for the longest sound waves, which phono3py's mesh samples poorly, gives 9% of the conductivity.", "By the fitted force constants, the lowest optical mode at Γ is 174 cm⁻¹, with 71% of its kinetic energy on Ge and 29% on Pt; and the lowest mode of the waves that double the cell, at L, is 81 cm⁻¹, moving the atoms mostly across the wavevector, with 76% of its kinetic energy on Pt and 18% on Zr. A mode can be low because its atoms are heavy, so these shares needn't show which atom is held most loosely.", "A separate calculation of its harmonic spectrum, by frozen waves, found no imaginary mode at its own wavevectors."]}, "run_times": {"this_property": ["Drawing of randomly displaced supercells: 1 s on 4 vCPUs (Intel Xeon).", "r²SCAN single point, 76 runs: from 14 s (18 atoms, 18 k-points) to 34 s (30 atoms, 16 k-points) on 4 vCPUs (AMD EPYC), summing to 29 min.", "r²SCAN single point, 6 runs (30 atoms): from 14 s (18 k-points) to 23 s (36 k-points) on 16 vCPUs, summing to 1.8 min.", "r²SCAN DFPT permittivity and Born charges with their ground state (3 atoms, 6×6×6 k-mesh, further k-points of its own for the field's response): 15 s on 4 vCPUs (AMD EPYC).", "phono3py and FourPhonon, phonon Boltzmann transport with three-phonon scattering and randomly sampled four-phonon processes, after a fit of force constants to given forces (3 atoms, 4,913 three-phonon q-points): 76 s on 16 vCPUs (AMD EPYC).", "Together these used 2.8 vCPU-hours."]}}